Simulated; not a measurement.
{"formula": "TaO2", "space_group": "P4_2/mnm", "property": "core-level binding energy in X-ray photoemission", "of": {"line": "O 1s"}, "method": {"name": "HSE06 without the valence electrons' spin–orbit coupling, with a core electron lifted to the Fermi level on one atom in a supercell of 48 atoms, and the valence electrons relaxed (ΔSCF)", "program": "dft", "known_error": "In our tests without moments, this calculation in HSE06 missed 25 measured lines of B to Ti by 0.45 eV on average, mostly on the low side."}, "notes": ["The energies are the calculation's own, with no measured line to set their scale. In the supercell, the DFT code's search for a lower state of the electrons was off. Satellites, vibrations and surfaces are left out.", "The remaining notes are on the crystal's structure and ground state.", "A real form can lie above another if it is made at high pressure or temperature. DFT can also misrank two forms, as r²SCAN puts rutile above anatase, and hcp Co above bcc."], "values": {"binding_energy_from_the_fermi_level_eV": 530.53, "counted_from": "the Fermi level"}, "structure": {"cell": {"a": 4.964, "c": 2.852}, "sites": [["Ta", "2a", 0, 0, 0], ["O", "4f", 0.285, 0.285, 0]], "relaxed_in": "r²SCAN", "starting_structure": "a calculated one from the Materials Project"}, "ground_state": {"method": "r²SCAN", "program": "dft", "energy_above_hull_meV_per_atom": 84, "magnetic_order": "none"}, "notes_on_the_results": {"notes": ["The same calculation in plain r²SCAN gives 531.18 eV. Part of that difference is the core's own, and alike in all of the element's crystals.", "The remaining notes are on the crystal's structure and ground state.", "Another structure of this formula, in space group I4_1/a, lies 45 meV per atom below the crystal."]}, "run_times": {"this_property": ["HSE06 single point (6 atoms, 600 k-points): 37 s on 16 vCPUs (AMD EPYC).", "HSE06 ΔSCF core-level binding energy from a ground state and a spin-polarised core-hole run (48 atoms, 75 k-points): 53 min on 32 vCPUs (AMD EPYC).", "r²SCAN single point (6 atoms, 600 k-points): 6 s on 4 vCPUs (AMD EPYC).", "r²SCAN ΔSCF core-level binding energy from a ground state and a spin-polarised core-hole run (48 atoms, 75 k-points): 3.6 min on 16 vCPUs (AMD EPYC).", "Together these used 30 vCPU-hours."]}}